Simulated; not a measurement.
{"material": "amorphous SiO₂/largely crystalline HfO₂ with an oxide layer of 75% Na and 25% Ti", "family": "dipole layers between amorphous silica and largely crystalline hafnia", "design": {"dopant": "Ti", "codopant": "Na", "share": 75}, "added_cations_1e14_per_cm2": {"Na": 5.44, "Ti": 1.81}, "method": "Learned potentials made this structure. NEP89 quenched the two films, and PET-MAD relaxed them, and then, with every mass set to 25 u, melted the middle of the stack at 5000 K, held it at 3200 K for 4.5 ps, cooled it to 1400 K in 9 ps and then to 100 K, and relaxed it. r²SCAN at 500 eV (PAW, Γ point, dipole correction) then relaxed it for up to 12 steps, towards 0.12 eV/Å. Atoms tagged 0 stayed where the potentials put them, and those tagged 2 moved as one body. The undoped stacks' and crystalline oxides' values were calculated beforehand in the DFT code, with the same PAW files. A threshold shift is the vacuum step of a blank, which is the same stack with a layer of HfO₂, less this stack's.", "check_against_measurements": "This method missed its check: for six elements, differences between mean shifts were 0.32 V off, where 0.25 was allowed and predicting no change gives 0.44. That supports a large change's direction, and not its size. The other quantities are unchecked. No measured shift was compared for Na. Measured with Ti alone, in other stacks: about +0.25 V for 1 nm of its oxide (Maeng et al., Applied Physics Letters 96, 082905, 2010).", "limits": "There is no silicon channel, gate metal or fixed charge, and the layer was put at the interface by hand. The potentials have no explicit long-range electrostatics. PET-MAD's energies favour large dipoles more than r²SCAN's do, so it probably exaggerates differences between layers. The slab's free faces can set its gap. The melt's height is fixed by an assumed volume for each oxide, which the added thickness mostly repeats.", "note": "This is one small glass. Its step scatters from glass to glass by 0.6 to 1.2 V, depending on the layer, so only the mean of many is a prediction. A state's shares are as the DFT code divides it among the atoms, and another division would give other shares.", "zero_of_the_shifts": "The blank only adds HfO₂ to HfO₂, which should shift nothing, yet its vacuum step lies 0.26 ± 0.05 V from that of the stack with no layer, for an unknown cause. So the zero of these shifts is unsure by about that much, and those from the blank were mostly more negative than the measured ones.", "threshold_shift_of_all_cells_V": {"mean": -1.309, "standard_error": 0.075, "cells": 128, "mean_from_the_stack_with_no_layer": -1.045}, "r2SCAN": {"vacuum_step_hafnia_less_silica_eV": -0.31, "slab_gap_eV": 3.439, "highest_filled_state_shares": {"O": 0.95, "Si": 0.0, "Hf": 0.04, "Ti": 0.01, "Na": 0.0}, "lowest_empty_state_shares": {"O": 0.2, "Si": 0.0, "Hf": 0.03, "Ti": 0.77, "Na": 0.0}, "threshold_shift_V": -1.24, "largest_force_left_eV_per_angstrom": 0.081, "dopants": {"Na": {"effective_coordination_number": 3.86, "oxygen_bond_angstrom": 2.349, "share_of_its_oxygens_on_Si": 0.62, "share_of_its_oxygens_on_Hf": 0.57}, "Ti": {"effective_coordination_number": 4.11, "oxygen_bond_angstrom": 1.859, "share_of_its_oxygens_on_Si": 0.22, "share_of_its_oxygens_on_Hf": 0.89}}, "Si_O_Si_bridges": 40, "oxygens_on_one_Si": 15, "O_O_bonds": 0}, "structure_from_the_learned_potentials": {"cell_angstrom": [10.5, 10.5, 28.0], "elements": "O O Si O O O O O O O Si O O O Si Si O O Si Si O O Si Si O O Si O Si Si O Si Si Si Si Si O Si Si O Si O Si O O O O O Si O O O O O O Si O O O O O O O Si O O Si O O O O O Hf O O Hf O O O O O Hf Hf Hf O Hf O O O O Hf O O O Hf O O Hf Hf O O O O O O O Hf O O O Hf Hf Hf O O O O O O O O Hf O O O Hf Hf Hf O Hf O Hf O O Hf O O O O Hf Hf Hf O O Ti Na O O Na O O Na O O Na Na O Ti Na", "tags": "010111010010110100001001011111000111000000000101000011110111110111111000211212212211112222212211112211211212211121122121221121121222211211221221111111111111111", "positions_angstrom": [[8.918, 8.432, 8.348], [2.099, 9.839, 11.964], [9.775, 1.052, 7.114], [8.579, 7.871, 10.994], [10.451, 6.207, 9.887], [4.551, 10.122, 12.403], [4.837, 8.443, 7.946], [5.975, 7.555, 15.686], [6.283, 1.078, 8.562], [0.777, 1.049, 6.527], [7.32, 8.792, 11.579], [5.702, 6.305, 5.518], [0.13, 0.769, 11.184], [4.872, 6.436, 9.878], [7.134, 6.383, 6.39], [3.041, 4.061, 15.693], [3.78, 4.45, 5.263], [2.109, 9.531, 5.402], [1.842, 8.138, 6.243], [5.511, 2.351, 7.916], [0.338, 8.795, 10.29], [2.535, 3.349, 7.216], [4.111, 5.93, 5.913], [8.622, 3.54, 10.446], [6.579, 3.515, 7.693], [2.317, 4.294, 14.26], [0.361, 1.664, 9.883], [4.735, 5.485, 12.402], [0.528, 9.744, 11.624], [9.672, 7.783, 9.771], [4.159, 5.885, 7.537], [8.142, 3.76, 7.415], [2.794, 3.078, 8.785], [1.458, 3.556, 13.019], [0.778, 4.845, 10.412], [8.442, 6.073, 17.919], [8.94, 2.442, 6.815], [2.239, 0.499, 6.1], [9.228, 8.556, 6.757], [8.087, 7.658, 5.988], [5.133, 6.892, 8.38], [8.111, 5.044, 6.39], [3.501, 2.99, 5.952], [4.367, 2.756, 8.985], [4.866, 2.257, 6.442], [10.405, 3.279, 10.349], [2.849, 6.98, 5.594], [8.326, 4.5, 11.617], [3.508, 9.333, 8.275], [3.264, 0.193, 7.381], [6.653, 6.576, 7.932], [2.259, 8.384, 7.812], [10.361, 9.296, 12.988], [7.792, 1.724, 13.216], [0.152, 2.853, 13.663], [3.543, 9.367, 11.445], [0.204, 7.961, 6.3], [2.131, 4.406, 9.589], [8.1, 2.015, 10.309], [6.197, 7.658, 11.691], [3.595, 7.752, 11.692], [8.858, 7.922, 14.92], [8.663, 4.085, 8.926], [6.789, 1.058, 10.151], [3.6, 9.687, 9.842], [8.52, 2.735, 15.675], [4.891, 6.74, 11.474], [1.867, 1.854, 9.329], [1.024, 4.926, 12.032], [9.102, 10.183, 6.505], [2.8, 1.732, 5.169], [9.939, 0.973, 8.734], [10.301, 8.062, 22.404], [4.417, 4.915, 15.881], [8.422, 0.131, 19.114], [6.801, 2.814, 22.406], [1.427, 5.253, 19.213], [1.554, 4.108, 22.778], [3.301, 1.339, 21.017], [0.295, 8.377, 16.995], [10.3, 9.314, 20.82], [3.301, 2.813, 22.404], [1.768, 1.097, 17.241], [8.383, 1.3, 17.219], [8.214, 7.629, 18.264], [5.084, 6.531, 17.111], [8.551, 1.669, 22.831], [3.301, 6.59, 21.019], [6.802, 6.589, 21.018], [8.55, 9.358, 22.778], [8.552, 5.477, 21.306], [6.36, 2.102, 17.023], [10.302, 6.592, 21.015], [1.55, 1.667, 22.829], [5.974, 0.894, 13.144], [5.327, 8.01, 18.446], [2.413, 2.614, 12.213], [10.334, 3.764, 18.663], [3.301, 8.063, 22.406], [5.051, 1.667, 22.83], [1.834, 10.32, 18.833], [4.937, 5.317, 18.962], [10.301, 1.34, 21.018], [4.72, 2.812, 18.813], [1.264, 7.249, 14.935], [5.052, 6.917, 22.83], [1.258, 6.717, 16.812], [6.8, 9.313, 20.822], [10.3, 4.064, 20.824], [3.167, 2.496, 16.2], [6.954, 9.198, 18.76], [3.65, 9.325, 18.55], [6.802, 8.062, 22.405], [7.015, 5.392, 17.352], [9.074, 0.187, 15.305], [5.047, 4.108, 22.779], [8.548, 4.109, 22.78], [1.291, 0.125, 15.562], [6.801, 1.34, 21.019], [3.118, 7.429, 17.405], [8.554, 6.917, 22.831], [5.051, 0.227, 21.306], [4.994, 2.231, 14.311], [1.683, 2.682, 18.778], [3.301, 4.063, 20.82], [3.138, 4.029, 18.766], [6.46, 3.701, 18.654], [1.55, 0.228, 21.303], [5.727, 0.007, 15.022], [5.051, 5.478, 21.306], [5.05, 9.357, 22.779], [8.55, 0.228, 21.305], [6.801, 4.062, 20.822], [3.765, 0.173, 17.022], [0.074, 9.017, 15.056], [1.549, 9.358, 22.776], [5.2, 10.386, 19.234], [8.641, 5.222, 19.287], [3.301, 9.312, 20.821], [10.301, 2.813, 22.406], [7.246, 8.991, 15.162], [1.55, 5.478, 21.306], [1.55, 6.917, 22.831], [8.362, 2.879, 18.594], [4.99, 1.37, 16.043], [2.686, 6.423, 13.378], [7.131, 10.0, 10.501], [9.883, 5.548, 17.243], [4.356, 3.445, 11.477], [2.116, 4.7, 16.874], [5.753, 1.657, 11.218], [5.911, 4.457, 14.114], [7.288, 9.965, 16.955], [10.363, 1.89, 17.426], [2.573, 0.858, 13.67], [9.157, 6.201, 12.902], [7.28, 9.487, 13.057], [9.173, 1.856, 14.336], [10.154, 9.155, 18.771]]}, "structure_after_r2SCAN": {"cell_angstrom": [10.5, 10.5, 28.0], "elements": "O O Si O O O O O O O Si O O O Si Si O O Si Si O O Si Si O O Si O Si Si O Si Si Si Si Si O Si Si O Si O Si O O O O O Si O O O O O O Si O O O O O O O Si O O Si O O O O O Hf O O Hf O O O O O Hf Hf Hf O Hf O O O O Hf O O O Hf O O Hf Hf O O O O O O O Hf O O O Hf Hf Hf O O O O O O O O Hf O O O Hf Hf Hf O Hf O Hf O O Hf O O O O Hf Hf Hf O O Ti Na O O Na O O Na O O Na Na O Ti Na", "tags": "010111010010110100001001011111000111000000000101000011110111110111111000211212212211112222212211112211211212211121122121221121121222211211221221111111111111111", "positions_angstrom": [[8.918, 8.432, 8.348], [2.11, 9.796, 11.954], [9.775, 1.052, 7.114], [8.63, 7.853, 10.946], [10.461, 6.206, 9.787], [4.579, 10.139, 12.335], [4.837, 8.443, 7.946], [5.969, 7.496, 15.43], [6.283, 1.078, 8.562], [0.777, 1.049, 6.527], [7.374, 8.785, 11.487], [5.702, 6.305, 5.518], [0.164, 0.748, 11.161], [4.858, 6.391, 9.858], [7.134, 6.383, 6.39], [3.109, 4.006, 15.456], [3.78, 4.45, 5.263], [2.109, 9.531, 5.402], [1.842, 8.138, 6.243], [5.511, 2.351, 7.916], [0.388, 8.784, 10.202], [2.535, 3.349, 7.216], [4.111, 5.93, 5.913], [8.648, 3.54, 10.447], [6.579, 3.515, 7.693], [2.417, 4.269, 14.024], [0.38, 1.66, 9.87], [4.832, 5.496, 12.394], [0.554, 9.71, 11.552], [9.707, 7.773, 9.725], [4.159, 5.885, 7.537], [8.142, 3.76, 7.415], [2.794, 3.078, 8.785], [1.495, 3.552, 12.842], [0.777, 4.854, 10.33], [8.45, 6.026, 17.62], [8.94, 2.442, 6.815], [2.239, 0.499, 6.1], [9.228, 8.556, 6.757], [8.087, 7.658, 5.988], [5.133, 6.892, 8.38], [8.111, 5.044, 6.39], [3.501, 2.99, 5.952], [4.367, 2.756, 8.985], [4.866, 2.257, 6.442], [10.421, 3.276, 10.304], [2.849, 6.98, 5.594], [8.404, 4.517, 11.617], [3.508, 9.333, 8.275], [3.264, 0.193, 7.381], [6.653, 6.576, 7.932], [2.259, 8.384, 7.812], [10.328, 9.196, 12.852], [7.875, 1.678, 13.041], [0.226, 2.833, 13.517], [3.561, 9.354, 11.427], [0.204, 7.961, 6.3], [2.127, 4.425, 9.52], [8.13, 2.023, 10.277], [6.229, 7.68, 11.556], [3.64, 7.742, 11.668], [8.865, 7.866, 14.809], [8.663, 4.085, 8.926], [6.833, 1.059, 10.115], [3.59, 9.69, 9.83], [8.56, 2.716, 15.462], [4.936, 6.736, 11.442], [1.865, 1.843, 9.278], [1.031, 4.953, 11.936], [9.102, 10.183, 6.505], [2.8, 1.732, 5.169], [9.939, 0.973, 8.734], [10.306, 8.036, 22.128], [4.487, 4.831, 15.69], [8.428, 0.095, 18.861], [6.806, 2.788, 22.131], [1.425, 5.253, 18.918], [1.559, 4.082, 22.502], [3.306, 1.313, 20.741], [0.359, 8.317, 16.823], [10.304, 9.288, 20.545], [3.306, 2.787, 22.129], [1.783, 1.076, 17.02], [8.388, 1.253, 17.018], [8.202, 7.586, 17.937], [5.089, 6.495, 16.877], [8.556, 1.642, 22.555], [3.306, 6.564, 20.743], [6.807, 6.563, 20.742], [8.554, 9.331, 22.503], [8.556, 5.451, 21.03], [6.407, 2.074, 16.804], [10.307, 6.566, 20.739], [1.555, 1.64, 22.553], [6.041, 0.892, 13.044], [5.334, 7.963, 18.206], [2.415, 2.626, 11.975], [10.333, 3.721, 18.412], [3.306, 8.037, 22.13], [5.056, 1.641, 22.554], [1.838, 10.291, 18.584], [4.968, 5.286, 18.714], [10.305, 1.314, 20.742], [4.72, 2.791, 18.502], [1.228, 7.167, 14.735], [5.057, 6.891, 22.555], [1.268, 6.634, 16.617], [6.805, 9.286, 20.546], [10.305, 4.038, 20.548], [3.177, 2.432, 15.93], [6.952, 9.138, 18.516], [3.649, 9.272, 18.309], [6.807, 8.036, 22.13], [7.029, 5.337, 17.061], [9.098, 0.148, 15.158], [5.052, 4.082, 22.503], [8.552, 4.083, 22.505], [1.29, 0.102, 15.342], [6.806, 1.314, 20.743], [3.137, 7.366, 17.166], [8.558, 6.89, 22.555], [5.056, 0.201, 21.03], [5.073, 2.251, 14.156], [1.708, 2.672, 18.512], [3.306, 4.037, 20.545], [3.157, 4.02, 18.502], [6.48, 3.674, 18.397], [1.555, 0.201, 21.027], [5.724, -0.02, 14.867], [5.056, 5.451, 21.03], [5.055, 9.331, 22.503], [8.554, 0.202, 21.03], [6.806, 4.036, 20.547], [3.758, 0.125, 16.782], [0.093, 8.966, 14.914], [1.554, 9.332, 22.501], [5.2, 10.341, 18.959], [8.64, 5.206, 19.006], [3.306, 9.286, 20.546], [10.306, 2.787, 22.131], [7.25, 8.931, 14.999], [1.555, 5.452, 21.03], [1.555, 6.891, 22.555], [8.377, 2.847, 18.367], [5.004, 1.345, 15.876], [2.737, 6.412, 13.279], [7.204, 10.005, 10.424], [9.889, 5.479, 16.967], [4.435, 3.457, 11.495], [2.155, 4.65, 16.604], [5.775, 1.663, 11.147], [6.148, 4.437, 14.044], [7.256, 9.952, 16.744], [10.371, 1.842, 17.208], [2.629, 0.909, 13.538], [9.342, 6.225, 12.918], [7.324, 9.471, 12.956], [9.247, 1.803, 14.175], [10.155, 9.195, 18.507]]}, "run_times": ["melt and quench of 2 cells with the learned potential PET-MAD, 64 runs (159 atoms): 2,550 to 6,234 s each on 4 vCPUs (AMD EPYC, Intel Xeon).", "r²SCAN relaxation, 128 runs (159 atoms): 99 to 938 s each on 16 vCPUs (AMD EPYC, Intel Xeon).", "HSE06 single point, 4 runs (159 atoms): 542 to 815 s each on 16 vCPUs (AMD EPYC, Intel Xeon)."]}